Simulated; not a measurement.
{"formula": "LaSb3Te6", "space_group": "P2_1/m", "property": "point defect", "of": {"defect": "Zr on La's site"}, "method": {"name": "HSE06 supercell at one k-point, with the atoms held where r²SCAN+rVV10 left them after a search in PBEsol, and corrected for its size", "program": "VASP 6.6.1, with our DFT code for the band gap and the permittivities, and pydefect 0.10.1 for the correction"}, "notes": ["Charges from +2 to −1 were calculated, in a supercell of 60 atoms whose images lie 12.9 Å apart. There, at one mean-value k-point, away from Γ, VASP relaxed twelve defect structures with PBEsol, and then, with r²SCAN+rVV10, the best at each charge that the defect held. A relaxation stops, often at its first step in the second functional, once it is predicted to gain under 4 meV more in the first or 8 meV in the second, and that gain is counted. One that runs out of steps may have up to 50 meV left. The size correction (after Kumagai and Oba) uses a static permittivity of 23 to 55 by axis.", "Only the nearest neighbours are listed, so longer bonds may be left out.", "The remaining notes are on the crystal's structure and ground state.", "Without spin–orbit coupling, a narrow gap in r²SCAN+rVV10 of a compound of Sb, Te, Hg or Tl can be too wide as well as too narrow.", "With spin–orbit coupling a gap in r²SCAN+rVV10 is usually too narrow, so it needn't be nearer the real one than the gap without."], "caution": "Some of these results are doubtful; see the notes after them.", "values": {"host_band_gap_eV": 0.83, "stable_charges": [1, 0], "transition_levels": [{"charges": "+1/0", "above_valence_band_eV": null, "below_conduction_band_eV": null}]}, "structure": {"cell": {"a": 13.04, "b": 4.298, "c": 13.028, "beta": 109.71}, "sites": [["La", "2e", 0.1941, 0.25, 0.0425], ["Sb", "2e", 0.3466, 0.25, 0.4537], ["Sb", "2e", 0.6073, 0.25, 0.1432], ["Sb", "2e", 0.9508, 0.25, 0.6917], ["Te", "2e", 0.1286, 0.25, 0.476], ["Te", "2e", 0.2346, 0.25, 0.798], ["Te", "2e", 0.5659, 0.25, 0.3867], ["Te", "2e", 0.6013, 0.25, 0.9208], ["Te", "2e", 0.756, 0.25, 0.7456], ["Te", "2e", 0.9743, 0.25, 0.1141]], "relaxed_in": "r²SCAN+rVV10", "starting_structure": "a guess, made by putting other elements into a known structure and scaling its cell"}, "ground_state": {"method": "r²SCAN+rVV10", "program": "our DFT code", "energy_above_hull_meV_per_atom": 33, "magnetic_order": "none"}, "notes_on_the_results": {"notes": ["VASP then ran HSE06 on three of the defect's structures and on the perfect cell, with the atoms held. Those are the states that were stable in r²SCAN or might become so, with any other spin that lay lowest in PBEsol but that neither of the two could hold, and the hybrid hasn't tested any other charge. The valence-band top is the perfect cell's highest level, moved by r²SCAN's step from its k-point to the true top, and the gap of 0.8 eV is HSE06's by our DFT code. These values leave out spin–orbit coupling, which narrows the ground state's gap by 0.18 eV.", "A carrier is widely spread in the hybrid. In so small a cell its exchange with itself and the size correction then make its level too deep, so that isn't settled.", "As the Fermi level rises through the gap, the defect's charge goes from +1 to 0. (+1/0) isn't settled, and came out 0.76 eV above the valence-band top and 0.07 eV below the conduction-band bottom. No negative state was found to be stable in the gap.", "Counting from the valence-band top, the study from r²SCAN+rVV10's energies, in the same gap, has (+1/0) shallow, under 0.01 eV from the conduction-band bottom by a hydrogen-like model.", "At a charge of +1, it has 8 Te at 3.04 to 3.17 Å, where La had 8 Te at 3.25 to 3.40 Å. At a charge of 0, with one unpaired electron and 56% of the atoms' spin on one Zr, it has 8 Te at 3.06 to 3.15 Å, where La had 8 Te at 3.25 to 3.40 Å.", "At a charge of 0 a carrier has a wide orbital, which in so small a cell gains up to 0.06 eV too much by exchange with itself, so it may be bound that much less.", "Where Zr has a partly filled d or f shell, its levels are less sure, since its structures and spins come from semilocal functionals, and a hybrid too can misplace such a shell. At a charge of −1 the extra electrons spread widely from each of the search's usual starting structures that settled in PBEsol, whose conduction band lies too low. So four distorted starting structures were relaxed again at a k-point where that band lies 0.08 eV higher. None gave a settled structure with those electrons localised in the gap. A DX centre isn't ruled out.", "The remaining notes are on the crystal's structure and ground state.", "The ground state's band edges weren't searched for again with spin–orbit coupling, so its gap with that may be too wide."], "on_the_method": {"known_error": "Twenty donors' levels were 0.13 eV from measured ones on average, but the eight deeper than 0.1 eV were 0.3 off and the worst 1.2."}}, "run_times": {"this_property": ["Our DFT code, r²SCAN single point (20 atoms, 18 k-points): 24 s on 4 vCPUs (AMD EPYC).", "Our DFT code, r²SCAN single point (20 atoms, 56 k-points): 14 s on 16 vCPUs (AMD EPYC).", "Our DFT code, r²SCAN single point with band energies, 5 runs (20 atoms): from 13 s (36 k-points, bands at 4 k-points) to 44 s (40 k-points, bands at 86 k-points) on 16 vCPUs, summing to 2.1 min.", "Our DFT code, HSE06 single point with band energies (20 atoms, 18 k-points, bands at 3 k-points): 3.8 min on 32 vCPUs (Intel Xeon).", "Our DFT code, r²SCAN DFPT Γ-point phonons, permittivity and Born charges with their ground state (20 atoms, 56 k-points, 312-point k-mesh for the density and further k-points of its own for the field's response): 5.5 min on 32 vCPUs (AMD EPYC).", "pydefect, finite-size charge corrections, 14 runs: 2 to 3 s each on 4 vCPUs (AMD EPYC), summing to 35 s.", "Its runs, timed or not, include those on the perfect crystal, and the semilocal search for the defect's structures."]}}